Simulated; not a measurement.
{"series": "recombinative desorption, as the cover of the other sites changes (reaction: Cl* + H* → HCl(g); crystal: Si; face: (001)-2×1; at neighbouring atoms of two dimers in one row (Si–Cl and Si–H))", "what_changes": "the cover of the other sites", "about": "These values are gathered from the members' own records, and the series may have further members that aren't given here. A pair of members is compared in the methods that have both. The methods disagree on it if two put it in opposite orders, each by more than any stated margin, and it's otherwise too close to tell if one is within that margin. Signs are counted likewise. A percentage is null where the mean size is within the margin. Agreement between methods doesn't show that they're right.", "quantities": [{"quantity": "the reaction energy, in eV", "methods_and_checks": ["Plane-wave PAW DFT on slabs in the DFT code, with no zero-point terms. A learned potential proposed the structures, r²SCAN+rVV10 converged them, and any other method is a single point on those. This sort of step missed our check against measurements. Against 6 measured barriers to the desorption of H₂ from Si, Ge and diamond, and of HCl and HBr from Ge, with zero-point terms added and the lowest of our mechanisms for each, r²SCAN+rVV10 was off by 0.33 eV on average (15% of their mean size), and too high in 4. On the same structures the error was 0.34 eV (15%) in HSE06-D3(BJ), 0.43 eV (19%) in rev-vdW-DF2, 0.49 eV (21%) in RPBE. Of 8 differences over 0.3 eV between those cases, r²SCAN+rVV10 had the right sign in 8, and was off by 0.63 eV (39%) on average. Most of the references rest on desorption peaks with an assumed prefactor, and are uncertain by about 15%. The largest misses, on diamond, are each for one mechanism. RPBE has no dispersion term, so can put a state that dispersion binds, as it does a large adsorbed molecule, far too high. The methods' agreement is therefore also counted without it."], "members": [{"member": "H", "r²SCAN+rVV10": 3.16, "HSE06-D3(BJ)": 3.15, "rev-vdW-DF2": 3.1, "RPBE": 2.75, "ωB97M-V": 3.51}, {"member": "none", "r²SCAN+rVV10": 2.8, "HSE06-D3(BJ)": 2.67, "rev-vdW-DF2": 2.35, "RPBE": 2.03}], "agreement": {"margin": 0.03, "all methods but RPBE": {"on_each_member's_sign": {"agree": 2, "disagree": 0}, "on_each_pair's_order": {"agree": 1, "disagree": 0}}, "all methods": {"on_each_member's_sign": {"agree": 2, "disagree": 0}, "on_each_pair's_order": {"agree": 1, "disagree": 0}}, "HSE06-D3(BJ) against r²SCAN+rVV10": {"on_each_member's_sign": {"agree": 2, "disagree": 0}, "on_each_pair's_order": {"agree": 1, "disagree": 0}, "mean_difference": -0.07, "mean_absolute_difference_as_percent_of_the_mean_size": 2.3, "mean_absolute_difference_in_changes_between_members_as_percent_of_their_mean_size": 33.3}, "rev-vdW-DF2 against r²SCAN+rVV10": {"on_each_member's_sign": {"agree": 2, "disagree": 0}, "on_each_pair's_order": {"agree": 1, "disagree": 0}, "mean_difference": -0.255, "mean_absolute_difference_as_percent_of_the_mean_size": 8.6, "mean_absolute_difference_in_changes_between_members_as_percent_of_their_mean_size": 108.3}, "RPBE against r²SCAN+rVV10": {"on_each_member's_sign": {"agree": 2, "disagree": 0}, "on_each_pair's_order": {"agree": 1, "disagree": 0}, "mean_difference": -0.59, "mean_absolute_difference_as_percent_of_the_mean_size": 19.8, "mean_absolute_difference_in_changes_between_members_as_percent_of_their_mean_size": 100.0}}}]}